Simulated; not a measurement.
{"formula": "Sn2S3", "space_group": "Pnma", "property": "vacancy", "of": {"defect": "Sn vacancy", "site": ["Sn", "4c", 0.0213, 0.25, 0.1682], "charge": 0}, "method": {"name": "r²SCAN+rVV10 supercell, relaxed in a fixed cell", "program": "dft", "known_error": "In 25 pure metals the vacancy's energy was 0.3 eV from the measured one on average and up to 1.1 eV off, and five vacancies other than O's in compounds with a gap were 0.2 to 1.1 eV too low; no alloy or metallic compound was checked, and of magnetic compounds only two oxides, whose O vacancies were 0.3 and 0.9 eV too high."}, "notes": ["It is in a supercell of 80 atoms that repeats every 11.7 Å.", "In the compound the chemical potential of Sn is at most its element's, and wherever it is lower, the vacancy costs less by as much.", "This functional tends to spread holes that may really be localised, with a distortion and a deep level, and no starting structure was made to localise a single one.", "Only the neutral defect was calculated, though in a crystal with a gap a charged one may cost less.", "An element's sites are numbered in the order in which the structure lists them.", "The values leave out spin–orbit coupling."], "caution": "Some of these results are doubtful; see the notes after them.", "values": {"formation_energy_with_its_atom_put_in_its_element_eV": 2.52, "the_same_with_no_atom_moved_eV": 2.96, "element_as": "grey Sn (space group Fd-3m)", "change_of_net_moment_muB": 0.0}, "structure": {"cell": {"a": 8.974, "b": 3.758, "c": 14.084}, "sites": [["Sn", "4c", 0.0213, 0.25, 0.1682], ["Sn", "4c", 0.163, 0.25, 0.5517], ["S", "4c", 0.0199, 0.25, 0.3935], ["S", "4c", 0.1633, 0.25, 0.996], ["S", "4c", 0.2844, 0.25, 0.7122]], "relaxed_in": "r²SCAN+rVV10", "starting_structure": "a measured one from the Crystallography Open Database"}, "ground_state": {"method": "r²SCAN+rVV10", "program": "dft", "energy_above_hull_meV_per_atom": 0, "magnetic_order": "none"}, "notes_on_the_results": {"notes": ["Of the sites that DFT relaxed, the cheapest is Sn1.", "Relaxing moves the nearest atoms: 3 S by 0.11 Å outwards.", "The crystal's gap in r²SCAN+rVV10 is 0.82 eV, and the vacancy leaves 2.0 holes in the valence band or near it. Electrons or holes crowd the band of so small a cell, and an estimate of that, 0.17 eV, has been taken off the energy. Even so, the vacancy's energy can lie 0.5 eV from a lone one's.", "A learned potential (PET-OMat) gave DFT its first guess. It also pushed the atoms around this vacancy to look for other minima, and the lowest that it reached in that way led DFT to the same energy as another starting structure. Six further starting structures for DFT, on one of the sites, had a new bond or two between the vacancy's anions. Those gave no clearly lower form. Also relaxed: Sn1 from a starting structure with bonded anions, 0.80 eV higher (its largest move is S's 0.88 Å and its shortest new contact is S–S at 2.10 Å); Sn1 from a starting structure with bonded anions, 1.71 eV higher (its largest move is S's 0.87 Å and its shortest new contact is S–S at 2.13 Å). A further site was relaxed only with that potential, which puts Sn2 higher, though it can misrank them.", "The remaining notes are on the crystal's structure and ground state.", "At its size, the gap in r²SCAN+rVV10 is typically 20 to 40% too narrow, by our tests, and can be under half the real one."]}, "run_times": {"this_property": ["The learned potential PET-OMat, relaxations of a supercell with a vacancy (79 atoms, 2 defect positions): 48 s on 16 vCPUs (AMD EPYC).", "r²SCAN+rVV10 relaxation in a fixed cell, 9 runs (8 k-points): from 59 s to 2.1 min (both of those: 79 atoms, 9 steps) on 16 vCPUs (AMD EPYC), summing to 14 min.", "r²SCAN+rVV10 single point, 19 runs: from 17 s (20 atoms, 128 k-points) to 2.1 min (79 atoms, 8 k-points, spin-polarised) on 16 vCPUs (AMD EPYC), summing to 26 min.", "r²SCAN+rVV10 single point (20 atoms, 32 k-points): 14 s on 4 vCPUs (AMD EPYC).", "Together these used 11 vCPU-hours.", "Its runs, timed or not, include those on the perfect crystal, but not any shared ones behind its element's energy."]}}